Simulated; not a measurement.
{"title": "Diffusion of Ni through NbC, by C vacancies", "series": ["Guests in NbC, on the C site", "Ni in conducting carbides, on a non-metal's site"], "method": "Plane-wave PAW DFT in our DFT code, in a neutral periodic cell of the ideal crystal, of fixed size, at 0 K, with no zero-point energy or spin–orbit coupling. The learned potential PET-OMat-S 1.0 proposed starting structures, and gives none of the values. r²SCAN relaxed them with quicker settings: a 2×2×2 k-mesh, a smearing of 0.2 eV, coarser grids, larger cores for a host's late metals, and plane waves that fade out around 390 eV. r²SCAN's energies are single points at those structures, on a 5×5×5 mesh (interpolated from a coarser one) with that cutoff at 510 eV and a search for lower electronic and magnetic states, and are extrapolated from a smearing of 0.1 eV to none. PBEsol, RPBE and optB86b-vdW gave single points on the coarse mesh, with spin only where r²SCAN has moments and with those structures stretched to each one's own lattice, and take r²SCAN's correction for the mesh. HSE06 did likewise at r²SCAN's lattice, for r²SCAN's lowest form and highest saddle alone, though a hybrid on so coarse a mesh is unreliable in a conductor.", "search": "The potential found 8 forms and tried 32 paths between them. r²SCAN then made 9 relaxations, screened the saddles that could matter by single points, and made 3 climbing-image elastic bands, from bent starts. No saddle's vibrations were calculated. The search allows one vacancy, within 5.8 Å of the guest, and at most one host atom on a wrong site, so it leaves out clusters of vacancies. This is diffusion through the perfect lattice, while in a real film grain boundaries are often much faster.", "definitions": "The migration barrier is the highest saddle of the lowest path found on which the guest can travel without end, over the defect's lowest form. The pair has to travel as a whole, so the vacancy must also get round the guest, or leave it and come back. A binding energy is positive where the two attract. The activation energies are the highest saddle over the lone guest on its site, with and without the cost of making the vacancy, and hold at low temperature while few guests are paired. But where a vacancy costs less than the binding energy, most guests on these sites are paired in equilibrium, so the one with equilibrium vacancies counts from the pair, and equals the migration barrier. Clusters aren't allowed for. A guest that prefers another sort of site has to pay that difference too. A removed host atom goes to a reservoir at either of two limits. Each is where the host meets that pure element (body-centred cubic Nb; diamond) or, if that comes first, where the other element's vacancies cost nothing. Each method has its own limits, which are named as in r²SCAN. These are outer bounds, which ignore antisites, the host's other compounds and any that the guest would form. A relaxation volume is by how much the defect would swell a free crystal, and directions are on the conventional cell's three axes.", "known_errors": "Against measurements, the main method's activation energies with equilibrium vacancies, taken at a pure element's chemical potential or midway between the two and not at these records' narrower limits, were 51% off on average (2.25 eV, and at worst 101% too high, for Mo in MoSi₂) for 10 cases in TiC, ZrC, NbC, NiAl, MoSi₂, TiSi₂, CoSi₂ and TiN, and 9 were too high. That misses our mark for the values. The other functionals erred alike. The cell's size and the search's limits explain a part. The rest, which wasn't tested, is probably that real samples are off stoichiometry, and diffuse by clusters of defects or along boundaries. So diffusion in a real film may be many decades faster. The barrier wasn't checked apart from the other terms. In tests, a final mesh 1.6 times as dense moved 9 barriers by 0.01 eV on average (0.4% of their size, and 0.03 eV at most), and 21 vacancies' formation energies by 0.03 eV on average (1.4% of their size, and 0.13 eV at most). Cells of twice the size moved 14 barriers by 0.09 eV on average (3.0% of their size, and 0.39 eV at most), and 12 vacancies' formation energies by 0.07 eV on average (2.3% of their size, and 0.29 eV at most). VASP in our DFT code's place moved 7 barriers by 0.01 eV on average (0.3% of their size, and 0.02 eV at most), and 4 vacancies' formation energies by 0.01 eV on average (0.3% of their size, and 0.02 eV at most). The search can miss a lower path or form. Of 53 routes that a test searched again, twice as hard and with other potentials, 4 ended with a saddle or a resting form over 0.1 eV lower, and 2 with one that much higher, by up to 23% of the barrier. Binding energies are less sure in proportion. The denser mesh moved 7 of them by 0.03 eV on average (9% of their size, and 0.06 eV at most), and the larger cells moved 10 by 0.04 eV (10%, and 0.14 eV at most).", "host": {"name": "NbC", "structure": "rock salt", "space_group": "Fm-3m (225)", "r²SCAN lattice constants, Å": [4.482, 4.482, 4.482], "r²SCAN bulk modulus, GPa": 311, "supercell": "128 sites, at least 12.68 Å from their images", "formation energy, eV per atom": {"r²SCAN": -0.69, "PBEsol": -0.63, "RPBE": -0.61, "optB86b-vdW": -0.65}, "r²SCAN mean Bader charges, e": {"Nb": 1.85, "C": -1.85}}, "values": {"migration barrier, eV": {"r²SCAN": 2.53, "PBEsol": 2.59, "RPBE": 2.36, "optB86b-vdW": 2.58, "HSE06": 2.56}, "binding energy of the lowest pair, eV": {"r²SCAN": -0.05, "PBEsol": -0.05, "RPBE": -0.04, "optB86b-vdW": -0.05}, "activation energy at a fixed concentration of vacancies, eV": {"r²SCAN": 2.58, "PBEsol": 2.64, "RPBE": 2.4, "optB86b-vdW": 2.63}, "r²SCAN binding energy of a pair 5.49 Å apart, eV": -0.05, "the path's highest hop that moves the guest": {"in which": "the guest moves 3.03 Å", "its top over the lowest pair, eV": {"r²SCAN": 1.71, "PBEsol": 1.87, "RPBE": 1.68, "optB86b-vdW": 1.92}}, "directions": "That barrier is for travel in all three dimensions."}, "rates": {"about": "Each is log₁₀ of a rate in s⁻¹, as ν exp(−E/kT) with that functional's energy. ν is 15 THz, the frequency in a sine-shaped well of the limiting hop's r²SCAN height, length and mass. That leaves out the entropy and the number of equivalent hops, which can add two or more decades, and an error of 0.1 eV is 0.75 decades at 400 °C.", "one pair's passages over the highest saddle": {"100 °C": {"r²SCAN": -21.0, "PBEsol": -21.7, "RPBE": -18.7, "optB86b-vdW": -21.7}, "400 °C": {"r²SCAN": -5.7, "PBEsol": -6.2, "RPBE": -4.5, "optB86b-vdW": -6.2}, "800 °C": {"r²SCAN": 1.3, "PBEsol": 1.0, "RPBE": 2.1, "optB86b-vdW": 1.1}}}, "the lowest form, in r²SCAN": {"form": "The guest is on a site of C, 0.01 Å from its centre. Empty site: C (5.5 Å from the guest).", "guest's nearest atoms' distances, Å": {"Nb": [2.39, 2.39, 2.4, 2.4, 2.4, 2.4]}, "guest's Bader charge, e": -1.08, "guest's Bader volume, Å³": 13.9, "guest's moment, μB": 0.0, "relaxation volume, Å³": 6.6, "atoms around the guest (x y z from it, Å)": "Nb -2.39 0.01 0.00; Nb 0.01 -2.39 0.00; Nb 0.00 2.40 0.00; Nb 2.40 0.00 0.00; Nb 0.02 0.02 -2.40; Nb 0.03 0.03 2.40; C -2.24 -2.24 -0.01; C -2.24 0.00 2.25; C 0.00 -2.24 2.25; C -2.24 2.26 0.00; C 2.26 -2.24 0.00; C 2.25 2.25 0.00; C -2.25 0.00 -2.25; C 0.00 -2.25 -2.25; C 0.00 2.25 -2.25; C 2.26 0.00 -2.25; C 0.02 2.25 2.25; C 2.25 0.02 2.25"}, "the highest saddle, in r²SCAN": {"on a hop in which": "an atom of C moves 1.9 Å", "that atom's nearest atoms' distances, Å": {"Ni": [1.98], "Nb": [2.01, 2.09, 2.09], "C": [2.55]}, "guest's nearest atoms' distances, Å": {"C": [1.98], "Nb": [2.34, 2.41, 2.41, 2.42, 2.45, 2.49]}, "guest's Bader charge, e": -0.89, "guest's Bader volume, Å³": 13.1, "guest's moment, μB": 0.0, "relaxation volume, Å³": 11.5, "atoms around the guest (x y z from it, Å)": "C 0.51 -1.30 1.40; Nb 2.33 0.05 -0.22; Nb -0.19 0.30 2.38; Nb -0.07 -2.39 -0.28; Nb -2.41 0.12 -0.16; Nb -0.02 2.44 -0.13; Nb -0.06 0.11 -2.49; C -2.29 0.12 2.14; C -2.27 -2.16 -0.14; C 2.28 -2.21 -0.20; C 2.21 2.32 -0.11; C -0.04 2.41 2.13; C 2.22 0.09 -2.35; C -0.04 -2.17 -2.42; C -2.28 2.35 -0.14; C -2.28 0.10 -2.38; C -0.04 2.34 -2.37"}, "path": {"about": "Energies here are r²SCAN's with the quicker settings, over form A, which is the lowest with the final ones. These hops can be repeated without end, and each round advances the guest by 1.58 Å along [1 0 -1] on average.", "forms": {"A": {"energy, eV": 0.0, "form": "The guest is on a site of C, 0.01 Å from its centre. Empty site: C (5.5 Å from the guest)."}, "B": {"energy, eV": 0.38, "form": "The guest is on a site of C, 0.07 Å from its centre. Empty site: C (3.1 Å from the guest)."}, "C": {"energy, eV": 2.16, "form": "The guest is on a site of C, 0.03 Å from its centre. Empty or shared sites: C (3.1 Å from the guest), C (3.1 Å from the guest). An atom of C lies off the sites, 1.88 Å from the guest."}}, "hops": [{"from": "B", "to": "C", "in which": "an atom of C moves 1.9 Å", "top, eV": 2.52}, {"from": "C", "to": "B", "in which": "an atom of C moves 1.9 Å", "top, eV": 2.52}, {"from": "B", "to": "B", "in which": "the guest moves 3.03 Å", "top, eV": 1.72}]}, "notes_on_the_results": {"doubts": ["In PBEsol and RPBE, unlike r²SCAN, this ideal crystal would gain by forming vacancies or its elements at any chemical potentials, so they have no values at the limits. In PBEsol that may come only from a slight distortion of the perfect supercell."]}, "run_times": ["r²SCAN relaxation of the perfect supercell, in our DFT code (128 atoms): 99 s on 16 vCPUs (AMD EPYC).", "r²SCAN single points at the full cutoff, on the fine mesh with a search for lower electronic states, and on the coarse mesh, in our DFT code, 6 runs (127 to 128 atoms): 698 to 1,995 s each on 16 vCPUs (AMD EPYC, Intel Xeon, Intel Xeon 6975P-C).", "single points in PBEsol, RPBE, optB86b-vdW, in our DFT code, 4 runs (127 to 128 atoms): 123 to 663 s each on 8 vCPUs (AMD EPYC).", "relaxations of a reference crystal or molecule in each functional, in our DFT code, 8 runs (1 to 8 atoms): 5 to 32 s each on 8 vCPUs (AMD EPYC, Intel Xeon).", "a search for forms and paths with the learned potential PET-OMat-S 1.0, which only proposes structures (127 atoms): 1,083 s on 8 vCPUs (AMD EPYC).", "a stretch of the search for the lowest path, which is many r²SCAN relaxations and elastic bands, in our DFT code, 2 runs (127 atoms): 709 to 3,213 s each on 16 vCPUs (Intel Xeon).", "single points in HSE06, in our DFT code (127 atoms): 58 s on one H100.", "a search for single sites' forms with the learned potential PET-OMat-S 1.0, which only proposes structures, 2 runs (127 to 128 atoms): 119 to 370 s each on 4 vCPUs (AMD EPYC).", "r²SCAN relaxations of one site, in our DFT code, 2 runs (127 to 128 atoms): 92 to 226 s each on 8 vCPUs (AMD EPYC)."]}